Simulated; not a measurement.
{"formula": "Rb4NpO5", "space_group": "I4", "property": "electric field gradients and quadrupole couplings", "method": {"name": "r²SCAN+U (U = 1 eV on Np)", "program": "dft", "known_error": "In our tests on 74 crystals, none a known magnet or with a U, 83 quadrupole couplings lay typically 10% from the measured ones, but small ones can be far off, and in four salts with nearly degenerate d orbitals Fe's Mössbauer splittings were mostly 1.6 to 3 times too large."}, "notes": ["The gradients are for atoms at rest. Vzz is the tensor's principal value of largest size. A coupling is the size of eQVzz/h, for the isotope's tabulated quadrupole moment Q (Stone, IAEA, INDC(NDS)-0833, 2021). A site's number counts its element's sites in the structure's order.", "Spin–orbit coupling is left out, which can move the gradients at and beside Np. In our tests it moved some heavy elements' by next to nothing, and Bi's in Bi₂Se₃ by over half.", "The gradients are those of the magnetic state, whose order, uneven filling of the orbitals or slight distortion can give a site a gradient or an asymmetry that the structure's symmetry forbids. Where it makes a site's atoms differ, the largest is given. An NQR line leaves out the hyperfine field of that order, which would split it.", "The remaining notes are on the crystal's structure and ground state.", "The ground state's moments on neptunium are the spins alone, without the orbital moments that spin–orbit coupling brings. The real moments on neptunium, and their order, may be quite different, or they may vanish.", "With spin–orbit coupling a gap in r²SCAN+U is usually too narrow, so it needn't be nearer the real one than the gap without.", "r²SCAN+U can choose the wrong magnetic order, or give one to a crystal that really has none."], "caution": "Some of these results are doubtful; see the notes after them.", "structure": {"cell": {"a": 8.69, "c": 5.479}, "sites": [["Rb", "8c", 0.098, 0.3, 0], ["Np", "2a", 0, 0, 0.4813], ["O", "2a", 0, 0, 0.096], ["O", "8c", 0.0731, 0.218, 0.499]], "relaxed_in": "r²SCAN+U (U = 1 eV on Np)", "starting_structure": "a calculated one from the Alexandria database"}, "values": {"sites": {"Rb": {"Vzz_1e21_V_per_m2": 7.88, "asymmetry": 0.71, "Vzz_axis": "at right angles to c", "isotope": "87Rb", "quadrupole_coupling_size_MHz": 25.4, "highest_NQR_line_MHz": 13.7}, "Np": {"Vzz_1e21_V_per_m2": null}, "O1": {"Vzz_1e21_V_per_m2": 2.69, "asymmetry": 0.0, "isotope": "17O", "quadrupole_coupling_size_MHz": 1.67, "highest_NQR_line_MHz": 0.5}, "O2": {"Vzz_1e21_V_per_m2": 3.48, "asymmetry": 0.97, "isotope": "17O", "quadrupole_coupling_size_MHz": 2.15, "highest_NQR_line_MHz": 0.573}}}, "ground_state": {"method": "r²SCAN+U", "program": "dft", "energy_above_hull_meV_per_atom": 8, "magnetic_order": "antiferromagnetic"}, "notes_on_the_results": {"notes": ["In 10²¹ V/m², Vzz comes out as +70.5 (asymmetry 0.00) at Np. That isn't given as a value, since the f shell may be partly filled, and this calculation can't be relied on for which of its orbitals are filled.", "Where the asymmetry is near 1, Vzz's sign and axis say little.", "The remaining notes are on the crystal's structure and ground state.", "The electrons with a U may settle in several states, and this is the lowest that a search found in this cell."]}, "run_times": {"this_property": ["r²SCAN+U single point with electric field gradients (20 atoms, 128 k-points, spin-polarised): 97 s on 16 vCPUs (AMD EPYC)."]}}